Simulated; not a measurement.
{"fragment": "CO2", "formula": "CO2", "covered_by": "CO*, 12 in the cell, or 9.6 a nm²", "face": "tetragonal WSi₂(112)", "about": "Part of a network of reactions for the thermal atomic layer deposition of WSi2 on itself. The slab was cut from the crystal at rev-vdW-DF2's lattice (a = 3.226, c = 7.858 Å), and is 8.4 Å thick, with its lowest 57% of atoms held and Si outermost. In rev-vdW-DF2 it had the lowest surface energy of 19 endings of 9 low-index faces that aren't polar, each in its smallest cell, at chemical potentials midway between those of the film's equilibria with its two neighbouring solids. In rev-vdW-DF2's tests of this slab with Cl, CO and an adatom, a finer k-mesh than the energies' moved an energy of adsorption by up to 0.005 eV (0.3%), a wider cell (where the site was the same) by 0.04 eV (2.4%), and more held layers by 0.09 eV (5.5%), where the percentages are of those energies' mean size. Its outer atoms shift off their symmetric places, in patterns that lie within 0.02 eV a cell of one another. The film is taken to be this form of the crystal, though it may grow in another, or be amorphous.", "method": "Plane-wave PAW DFT in our DFT code. rev-vdW-DF2 made the structures and vibrations, from starts that learned potentials proposed, and r²SCAN+rVV10, optB88-vdW and RPBE are single points on those structures. optB88-vdW is close kin to rev-vdW-DF2, so their agreement shows little. RPBE has no dispersion, so it binds large fragments too weakly, to the slab and to each other. A star marks what is adsorbed. Energies are electronic, with no zero-point energy unless they say so. PET-MAD ran with D3 dispersion. The slab is W24Si60, with its lowest 48 atoms held, in a cell of 1.24 nm² by 25 Å, with a dipole correction. Its k-mesh is 2×2 shifted for structures and 3×3 for energies, which are extrapolated from a Gaussian smearing of 0.2 eV. Each energy had a search for lower electronic states. rev-vdW-DF2's also tested for a magnet, and the other methods have spin only where it found one. In a bond or a structure the slab's atoms are marked (s) and the layer's (l), and z is from the slab's highest atom under the layer alone. Atoms count as bonded within 1.22 times the sum of their covalent radii plus 0.1 Å, and hollows of different stacking aren't told apart. Wavenumbers are with the slab held still, so by the reduced mass the stretch of a bond to one of its atoms is too low, by up to about half where that atom is much the lighter. The layer is held still too, so the stretch of a heavy atom's bond to one of its light atoms can be several times too low. The layer's copies are spectators, and whatever the equation names is added to them. Every structure has that same count, which stay whole on the slab but are arranged anew, and its energy is taken against the layer alone, as its own search arranged it, which needn't be the lowest way. What is added can squeeze the spectators into the rest of a small cell, which can cost more than on a wide face at this coverage. Only a metal atom that is added, bare or in a complex, may bond to spectators, and not if one of its ligands is their like. Any other bond to one counts as another species, and so as another step. Whether such a layer would form, or last at a process's temperature, isn't tested here.", "the_layer_alone_in_rev-vdW-DF2": {"copies_by_their_bonds": {"C to 2 Si": 5, "C to 1 W": 3, "C to 1 Si and 1 W": 3, "C to 1 Si": 1}, "it_rebuilds_the_face": "It moves atoms of the slab by up to about 1.7 Å."}, "known_errors": ["Against 9 binding energies of H, O and small molecules on Ru, Rh and Ir, derived from measurements, the mean absolute error was 0.33 eV (29% of the mean size) in rev-vdW-DF2, 0.49 (43%) in r²SCAN+rVV10, 0.33 (29%) in optB88-vdW and 0.29 (25%) in RPBE. In rev-vdW-DF2, all of them were too strong. RPBE's error is mostly that of NH₃ and two alkanes, which it binds too weakly or not at all. In rev-vdW-DF2, 7 differences between them of over 0.2 eV (0.61 on average) were 25% off, and 100% had the right sign. So rev-vdW-DF2 missed our pass mark (0.2 eV and 25%, with differences under 50% off and 85% right in sign). Trends between faces are barely tested. No measured case had a halogen, a precursor or a large ligand, or was on Mo or a compound.", "That check is of clean faces. Among spectators only two values were checked, water's binding among O on Ru and CO's barrier to burning among O on Rh (with 0.44 of a layer, against the measured 0.5), and the mean absolute error was 0.18 eV (20% of the mean size) in rev-vdW-DF2, 0.33 (37%) in r²SCAN+rVV10, 0.18 (21%) in optB88-vdW and 0.27 (30%) in RPBE. These are too few for a pass.", "A lower arrangement may exist. A fragment that is no step's reactant has seldom had such a start.", "Of 161 random states and tops on covered faces, a search twice as long from another seed found one lower by over 0.1 eV for 29 (18%), by 1.12 eV at most, and only a higher one for 25. It found one for 1 of the 2 that had none.", "In 14 random cases with no spin in the narrower cells, VASP's r²SCAN+rVV10 gave the saddles' heights over their two ends within 0.008 eV of this program's on average (1.0% of their mean size), and 0.04 eV at worst."], "search": "The learned potential PET-MAD relaxed 124 starts, and then 128 changes to the lowest. One more had DFT's state on the clean face, held while the spectators settled. Some were set aside, as two spectators came within bonding distance (21 starts); one of the slab's atoms left its site (20 starts); it bonded to a spectator (5 starts); a spectator rose out of contact with the slab (3 starts); it broke up (1 start). Another learned potential relaxed the lowest again. DFT relaxed 6 of the proposed structures.", "reaction": "CO2(g) → CO2*", "its_energy_eV": {"clean": {"rev-vdW-DF2": -0.99, "r²SCAN+rVV10": -1.12, "optB88-vdW": -0.96, "RPBE": -0.25}}, "in_rev-vdW-DF2": {"bonded": "it lies clear of the slab", "bonded_on_the_clean_face": "O to 1 Si (×2); C to 1 Si and 1 W", "bonds_to_the_slab_Å": "none, and the nearest contact is 3.00 Å", "own_bonds_Å": {"O1–C2": 1.18, "C2–O3": 1.16}, "bader_charge_e": -0.01, "bader_charges_e": {"O1": -1.13, "C2": 2.19, "O3": -1.06}, "work_function_eV": {"the_layer_alone": 6.18, "with_it": 5.89}, "wavenumbers_cm-1": "5 32 58 74 122 623 631 1320 2349", "to_the_nearest_spectators_Å": ["C2–O(l) 3.07", "O1–C(l) 3.08", "C2–O(l) 3.12"], "structure_Å": "O1 0.00 0.00 1.92; C2 0.33 -0.36 2.99; O3 0.65 -0.71 4.05; O(l) -2.24 -1.95 2.43; C(l) 1.73 1.59 -0.07; O(l) 1.57 -2.71 1.36"}, "notes": ["CO2* is bound differently on the clean face (O to 1 Si (×2); C to 1 Si and 1 W), so the two faces' values are of unlike states."], "doubts": ["Some of these results are doubtful; see the notes after them."], "notes_on_the_results": {"doubts": ["CO2*, with the layer, moves an atom of the slab by about 1.78 Å, so it doesn't simply lie on the face as that was cut.", "In rev-vdW-DF2 3 of 6 starts of CO2* didn't stay as they were. The lowest of those moved an atom of the surface by 2.8 Å, 0.84 eV below the given state, which may be short-lived.", "The layer itself may not last. In rev-vdW-DF2 a structure of it in which one of the slab's atoms left its site lay 1.03 eV lower, and was set aside."]}, "run_times": ["a search for a fragment's layers with the learned potential PET-MAD (140 atoms): 8,206 s on 16 vCPUs (AMD EPYC).", "anneals by molecular dynamics, and relaxations with a learned potential, and not DFT (108 atoms): 87 s on one shared H100.", "relaxations with a learned potential, and not DFT, 2 runs (108 to 111 atoms): 2 s each on one shared H100.", "rev-vdW-DF2 relaxation of a slab in our DFT code, 11 runs (108 to 111 atoms): 145 to 382 s each on 16 vCPUs (AMD EPYC, Intel Xeon).", "rev-vdW-DF2 single point on a slab in our DFT code, with a search for lower electronic states, 5 runs (108 to 111 atoms): 22 to 680 s each on 16 vCPUs (AMD EPYC, Intel Xeon).", "a search for a fragment's poses with the learned potential PET-MAD (87 atoms): 728 s on 16 vCPUs (AMD EPYC).", "a search for a fragment's poses among spectators with the learned potential PET-MAD (111 atoms): 2,442 s on 16 vCPUs (Intel Xeon).", "a search for spectators' places around a held fragment with the learned potential PET-MAD (111 atoms): 249 s on 16 vCPUs (Intel Xeon).", "r²SCAN+rVV10 single point on a slab in our DFT code, with a search for lower electronic states, 3 runs (108 to 111 atoms): 177 to 299 s each on 16 vCPUs (AMD EPYC, Intel Xeon).", "optB88-vdW single point on a slab in our DFT code, with a search for lower electronic states, 3 runs (108 to 111 atoms): 64 to 139 s each on 16 vCPUs (AMD EPYC, Intel Xeon).", "RPBE single point on a slab in our DFT code, with a search for lower electronic states, 3 runs (108 to 111 atoms): 29 to 51 s each on 16 vCPUs (AMD EPYC, Intel Xeon).", "rev-vdW-DF2 force constants of an adsorbate by finite differences in our DFT code (111 atoms): 366 s on 16 vCPUs (Intel Xeon)."]}